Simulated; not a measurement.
{"material": "amorphous SiO₂/largely crystalline HfO₂ with an oxide layer of 75% Nb and 25% Ta", "family": "dipole layers between amorphous silica and largely crystalline hafnia", "design": {"dopant": "Ta", "codopant": "Nb", "share": 75}, "added_cations_1e14_per_cm2": {"Nb": 5.44, "Ta": 1.81}, "method": "Learned potentials made this structure. NEP89 quenched the two films, and PET-MAD relaxed them, and then, with every mass set to 25 u, melted the middle of the stack at 5000 K, held it at 3200 K for 4.5 ps, cooled it to 1400 K in 9 ps and then to 100 K, and relaxed it. r²SCAN at 500 eV (PAW, Γ point, dipole correction) then relaxed it for up to 12 steps, towards 0.12 eV/Å. Atoms tagged 0 stayed where the potentials put them, and those tagged 2 moved as one body. The undoped stacks' and crystalline oxides' values were calculated beforehand in the DFT code, with the same PAW files. A threshold shift is the vacuum step of a blank, which is the same stack with a layer of HfO₂, less this stack's.", "check_against_measurements": "This method missed its check: for six elements, differences between mean shifts were 0.32 V off, where 0.25 was allowed and predicting no change gives 0.44. That supports a large change's direction, and not its size. The other quantities are unchecked. No measured shift was compared for Nb.", "limits": "There is no silicon channel, gate metal or fixed charge, and the layer was put at the interface by hand. The potentials have no explicit long-range electrostatics. PET-MAD's energies favour large dipoles more than r²SCAN's do, so it probably exaggerates differences between layers. The slab's free faces can set its gap. The melt's height is fixed by an assumed volume for each oxide, which the added thickness mostly repeats.", "note": "This is one small glass. Its step scatters from glass to glass by 0.6 to 1.2 V, depending on the layer, so only the mean of many is a prediction. A state's shares are as the DFT code divides it among the atoms, and another division would give other shares.", "zero_of_the_shifts": "The blank only adds HfO₂ to HfO₂, which should shift nothing, yet its vacuum step lies 0.26 ± 0.05 V from that of the stack with no layer, for an unknown cause. So the zero of these shifts is unsure by about that much, and those from the blank were mostly more negative than the measured ones.", "threshold_shift_of_all_cells_V": {"mean": -0.292, "standard_error": 0.065, "cells": 128, "mean_from_the_stack_with_no_layer": -0.027}, "r2SCAN": {"vacuum_step_hafnia_less_silica_eV": -0.918, "slab_gap_eV": 3.201, "highest_filled_state_shares": {"Si": 0.0, "O": 0.95, "Hf": 0.05, "Ta": 0.0, "Nb": 0.0}, "lowest_empty_state_shares": {"Si": 0.01, "O": 0.31, "Hf": 0.05, "Ta": 0.0, "Nb": 0.63}, "threshold_shift_V": -0.682, "largest_force_left_eV_per_angstrom": 0.112, "dopants": {"Nb": {"effective_coordination_number": 4.68, "oxygen_bond_angstrom": 1.92, "share_of_its_oxygens_on_Si": 0.33, "share_of_its_oxygens_on_Hf": 0.63}, "Ta": {"effective_coordination_number": 4.79, "oxygen_bond_angstrom": 1.914, "share_of_its_oxygens_on_Si": 0.4, "share_of_its_oxygens_on_Hf": 0.5}}, "Si_O_Si_bridges": 41, "oxygens_on_one_Si": 14, "O_O_bonds": 0}, "structure_from_the_learned_potentials": {"cell_angstrom": [10.5, 10.5, 30.0], "elements": "Si Si Si Si O Si O O O O O O O O Si O Si O O O O Si Si O Si O Si Si O Si O Si O O Si O O Si Si O Si O O O Si O Si O O O O O O O O Si O O O Si O O O O O O Si O O O Si O O O O Hf Hf Hf O O Hf O Hf O Hf O O Hf O O Hf Hf O O Hf Hf O O Hf Hf O O O O Hf O O Hf O Hf O O Hf O O O O O O O Hf O O O O Hf Hf O O O O O Hf Hf O O O O O O O O Hf Hf Ta O Nb O Nb Nb O O O O O O O O Nb Ta O O O O O Nb O O O O O Nb", "tags": "1011010101001010100110011001000000101001000111001101111100101101010111101222222221111221111221211111112211122121212122121112112122111222121222221111111111111111111111111111", "positions_angstrom": [[4.907, 10.108, 12.052], [0.029, 0.477, 6.369], [3.647, 2.104, 11.815], [1.291, 1.142, 9.99], [0.359, 4.674, 5.73], [9.245, 2.63, 11.032], [9.82, 3.483, 7.752], [8.781, 1.589, 12.175], [0.684, 6.24, 7.94], [6.477, 10.252, 11.721], [0.181, 1.954, 5.718], [3.672, 9.9, 8.021], [9.968, 7.678, 10.108], [10.15, 7.222, 5.741], [4.409, 3.992, 9.651], [7.643, 7.976, 5.819], [10.274, 6.298, 9.277], [6.54, 6.491, 7.617], [8.519, 3.264, 5.449], [4.079, 9.889, 10.661], [9.652, 9.015, 12.392], [5.299, 6.483, 8.629], [2.772, 0.63, 7.42], [9.695, 1.866, 15.945], [7.196, 9.619, 10.418], [7.267, 3.893, 7.671], [9.726, 9.904, 8.89], [2.138, 5.625, 11.148], [4.418, 3.445, 8.121], [9.18, 8.419, 6.246], [9.658, 9.838, 5.57], [4.358, 3.107, 6.55], [4.987, 6.878, 5.538], [2.139, 1.494, 8.648], [6.533, 3.094, 15.821], [1.559, 10.446, 6.578], [4.556, 8.902, 13.083], [0.732, 6.16, 6.31], [6.57, 6.749, 6.029], [6.208, 9.891, 9.139], [3.713, 6.039, 6.201], [9.44, 8.628, 7.865], [3.912, 6.239, 7.805], [4.63, 2.72, 10.656], [4.65, 9.404, 9.223], [3.034, 4.612, 10.273], [8.556, 4.02, 8.626], [9.779, 0.637, 7.814], [4.427, 0.989, 12.69], [4.129, 5.906, 13.659], [2.232, 6.563, 5.808], [0.103, 2.179, 10.3], [5.472, 5.234, 9.672], [7.584, 8.108, 10.92], [8.215, 3.016, 9.842], [9.085, 7.8, 11.488], [7.074, 5.351, 5.378], [8.817, 5.601, 8.949], [9.363, 4.041, 11.795], [9.993, 3.36, 6.141], [0.722, 5.572, 10.365], [2.309, 1.408, 11.234], [3.708, 4.437, 5.853], [0.648, 10.146, 9.727], [3.584, 1.677, 6.461], [1.585, 5.104, 12.642], [7.146, 3.866, 6.047], [3.367, 3.22, 12.95], [4.901, 7.825, 9.398], [8.581, 10.272, 9.95], [0.071, 9.138, 13.721], [5.812, 2.971, 5.816], [9.227, 6.512, 12.438], [0.666, 6.641, 24.569], [7.669, 6.64, 24.562], [4.169, 0.022, 23.091], [5.918, 2.686, 24.192], [7.668, 0.024, 23.093], [5.918, 4.157, 22.799], [9.42, 6.685, 22.606], [9.417, 2.686, 24.198], [2.613, 4.798, 18.832], [9.607, 10.232, 16.188], [5.652, 8.702, 16.545], [0.606, 3.491, 15.934], [5.919, 6.684, 22.606], [9.419, 4.157, 22.808], [5.763, 1.344, 20.541], [1.024, 2.657, 17.776], [0.978, 2.782, 20.432], [9.761, 1.642, 20.522], [7.669, 5.272, 23.089], [7.664, 3.834, 24.619], [2.242, 4.733, 15.454], [0.669, 5.274, 23.094], [3.675, 8.267, 17.316], [4.597, 7.746, 19.009], [2.274, 0.171, 19.047], [9.171, 6.752, 20.514], [2.579, 1.438, 20.54], [7.978, 6.548, 16.119], [6.328, 2.976, 19.491], [2.415, 1.437, 22.609], [2.417, 9.41, 22.808], [4.334, 4.082, 19.444], [9.659, 0.452, 18.918], [4.186, 0.175, 21.002], [0.666, 0.024, 23.094], [5.92, 1.434, 22.609], [5.703, 6.794, 20.317], [2.414, 6.688, 22.611], [5.192, 3.972, 15.516], [4.168, 5.272, 23.09], [3.579, 2.24, 18.519], [4.17, 6.639, 24.564], [0.978, 10.449, 16.969], [9.417, 9.408, 22.803], [4.169, 3.831, 24.617], [3.253, 7.677, 15.394], [5.919, 9.406, 22.802], [0.756, 4.37, 19.105], [7.772, 0.503, 20.829], [7.569, 5.439, 20.876], [0.668, 1.391, 24.569], [4.356, 5.414, 20.96], [8.1, 9.631, 19.228], [2.418, 2.686, 24.194], [0.726, 0.271, 21.003], [7.667, 9.082, 24.619], [0.665, 9.084, 24.62], [4.177, 2.721, 20.917], [8.762, 5.972, 18.626], [0.752, 9.403, 18.864], [2.417, 7.936, 24.196], [4.169, 9.081, 24.618], [0.668, 3.834, 24.622], [9.832, 8.585, 20.104], [7.668, 1.391, 24.568], [10.263, 5.704, 14.88], [4.167, 1.389, 24.563], [2.418, 4.158, 22.805], [9.418, 1.437, 22.612], [5.918, 7.934, 24.192], [9.417, 7.935, 24.192], [5.885, 10.426, 17.056], [1.547, 8.529, 13.426], [2.42, 1.321, 17.269], [9.631, 8.526, 17.576], [3.662, 4.308, 14.448], [9.604, 6.763, 16.512], [5.879, 5.383, 18.821], [9.08, 3.334, 19.497], [2.347, 2.209, 15.637], [0.038, 0.179, 14.208], [7.486, 2.978, 14.515], [8.063, 0.209, 14.725], [10.362, 3.259, 13.997], [7.355, 8.011, 20.154], [7.621, 4.389, 18.838], [3.235, 7.656, 13.516], [7.808, 10.217, 17.248], [2.836, 6.987, 11.629], [1.884, 7.999, 18.117], [0.292, 5.567, 20.674], [6.041, 10.483, 18.96], [10.27, 5.034, 13.115], [5.944, 1.627, 16.185], [0.055, 5.021, 17.238], [9.976, 8.416, 15.095], [3.839, 10.345, 17.008], [7.382, 3.755, 17.059], [8.872, 1.693, 14.1]]}, "structure_after_r2SCAN": {"cell_angstrom": [10.5, 10.5, 30.0], "elements": "Si Si Si Si O Si O O O O O O O O Si O Si O O O O Si Si O Si O Si Si O Si O Si O O Si O O Si Si O Si O O O Si O Si O O O O O O O O Si O O O Si O O O O O O Si O O O Si O O O O Hf Hf Hf O O Hf O Hf O Hf O O Hf O O Hf Hf O O Hf Hf O O Hf Hf O O O O Hf O O Hf O Hf O O Hf O O O O O O O Hf O O O O Hf Hf O O O O O Hf Hf O O O O O O O O Hf Hf Ta O Nb O Nb Nb O O O O O O O O Nb Ta O O O O O Nb O O O O O Nb", "tags": "1011010101001010100110011001000000101001000111001101111100101101010111101222222221111221111221211111112211122121212122121112112122111222121222221111111111111111111111111111", "positions_angstrom": [[4.885, 10.046, 12.049], [0.029, 0.477, 6.369], [3.666, 2.059, 11.792], [1.293, 1.105, 9.989], [0.359, 4.674, 5.73], [9.198, 2.576, 11.013], [9.82, 3.483, 7.752], [8.626, 1.587, 12.148], [0.684, 6.24, 7.94], [6.461, 10.076, 11.726], [0.181, 1.954, 5.718], [3.672, 9.9, 8.021], [10.009, 7.647, 10.111], [10.15, 7.222, 5.741], [4.409, 3.99, 9.651], [7.643, 7.976, 5.819], [10.281, 6.271, 9.275], [6.54, 6.491, 7.617], [8.519, 3.264, 5.449], [4.06, 9.863, 10.654], [9.481, 8.96, 12.354], [5.299, 6.483, 8.629], [2.772, 0.63, 7.42], [9.41, 1.785, 15.924], [7.182, 9.557, 10.374], [7.267, 3.893, 7.671], [9.726, 9.904, 8.89], [2.081, 5.569, 11.155], [4.418, 3.445, 8.121], [9.18, 8.419, 6.246], [9.658, 9.838, 5.57], [4.358, 3.107, 6.55], [4.987, 6.878, 5.538], [2.139, 1.494, 8.648], [6.248, 3.005, 15.779], [1.559, 10.446, 6.578], [4.424, 8.896, 13.097], [0.732, 6.16, 6.31], [6.57, 6.749, 6.029], [6.189, 9.908, 9.122], [3.713, 6.039, 6.201], [9.44, 8.628, 7.865], [3.912, 6.239, 7.805], [4.632, 2.708, 10.639], [4.642, 9.4, 9.218], [3.041, 4.61, 10.29], [8.556, 4.02, 8.626], [9.779, 0.637, 7.814], [4.489, 0.97, 12.654], [3.986, 5.935, 13.607], [2.232, 6.563, 5.808], [0.072, 2.086, 10.332], [5.47, 5.234, 9.671], [7.56, 8.012, 10.752], [8.202, 2.98, 9.804], [9.022, 7.728, 11.421], [7.074, 5.351, 5.378], [8.817, 5.601, 8.949], [9.394, 4.002, 11.714], [9.993, 3.36, 6.141], [0.694, 5.48, 10.339], [2.325, 1.359, 11.218], [3.708, 4.437, 5.853], [0.657, 10.11, 9.708], [3.584, 1.677, 6.461], [1.543, 5.01, 12.644], [7.146, 3.866, 6.047], [3.326, 3.148, 12.932], [4.902, 7.824, 9.396], [8.567, 10.244, 9.945], [-0.136, 9.11, 13.704], [5.812, 2.971, 5.816], [9.138, 6.433, 12.35], [0.321, 6.525, 24.561], [7.324, 6.524, 24.554], [3.824, -0.094, 23.083], [5.573, 2.57, 24.184], [7.323, -0.092, 23.085], [5.573, 4.041, 22.791], [9.075, 6.569, 22.598], [9.072, 2.57, 24.19], [2.261, 4.657, 18.852], [9.312, 10.143, 16.161], [5.375, 8.627, 16.475], [0.39, 3.336, 15.94], [5.574, 6.568, 22.598], [9.074, 4.041, 22.8], [5.421, 1.224, 20.524], [0.751, 2.537, 17.795], [0.626, 2.673, 20.43], [9.418, 1.514, 20.516], [7.324, 5.156, 23.081], [7.319, 3.718, 24.611], [2.017, 4.589, 15.394], [0.324, 5.158, 23.086], [3.419, 8.155, 17.285], [4.324, 7.631, 18.974], [1.925, 0.116, 19.042], [8.848, 6.641, 20.508], [2.22, 1.345, 20.563], [7.771, 6.402, 16.058], [6.034, 2.877, 19.53], [2.07, 1.321, 22.601], [2.072, 9.294, 22.8], [4.005, 3.98, 19.427], [9.333, 0.329, 18.915], [3.839, 0.072, 20.987], [0.321, -0.092, 23.087], [5.575, 1.318, 22.601], [5.392, 6.671, 20.311], [2.069, 6.572, 22.603], [4.931, 3.914, 15.464], [3.823, 5.156, 23.082], [3.364, 2.158, 18.414], [3.825, 6.523, 24.556], [0.659, 10.333, 16.964], [9.072, 9.292, 22.795], [3.824, 3.716, 24.609], [3.014, 7.583, 15.351], [5.574, 9.29, 22.794], [0.392, 4.261, 19.107], [7.435, 0.375, 20.823], [7.233, 5.322, 20.848], [0.323, 1.275, 24.562], [4.032, 5.308, 20.942], [7.78, 9.519, 19.216], [2.073, 2.57, 24.187], [0.386, 0.16, 21.006], [7.322, 8.966, 24.611], [0.32, 8.968, 24.612], [3.826, 2.608, 20.878], [8.513, 5.82, 18.628], [0.45, 9.284, 18.822], [2.072, 7.82, 24.188], [3.824, 8.965, 24.61], [0.323, 3.718, 24.614], [9.517, 8.452, 20.048], [7.323, 1.275, 24.56], [10.128, 5.779, 14.805], [3.822, 1.274, 24.556], [2.073, 4.043, 22.798], [9.072, 1.321, 22.604], [5.574, 7.818, 24.184], [9.072, 7.819, 24.184], [5.596, 10.343, 17.02], [1.364, 8.552, 13.412], [2.147, 1.203, 17.277], [9.348, 8.411, 17.526], [3.463, 4.345, 14.356], [9.386, 6.664, 16.466], [5.564, 5.27, 18.796], [8.76, 3.204, 19.48], [1.989, 2.011, 15.618], [-0.218, 0.148, 14.189], [7.22, 2.918, 14.486], [7.781, 0.15, 14.666], [10.088, 3.266, 14.017], [7.043, 7.898, 20.162], [7.299, 4.273, 18.832], [3.056, 7.679, 13.48], [7.511, 10.117, 17.227], [2.681, 6.987, 11.618], [1.614, 7.913, 18.064], [-0.037, 5.444, 20.692], [5.732, 10.39, 18.929], [10.186, 4.992, 13.103], [5.657, 1.534, 16.122], [-0.202, 4.908, 17.174], [9.736, 8.378, 15.05], [3.544, 10.217, 17.041], [7.06, 3.641, 17.052], [8.613, 1.635, 14.083]]}, "run_times": ["melt and quench of 2 cells with the learned potential PET-MAD, 64 runs (172 atoms): 2,526 to 6,703 s each on 4 vCPUs (AMD EPYC, Intel Xeon).", "r²SCAN relaxation, 128 runs (172 atoms): 105 to 1,336 s each on 16 vCPUs (AMD EPYC, Intel Xeon).", "HSE06 single point, 4 runs (172 atoms): 536 to 884 s each on 16 vCPUs (AMD EPYC)."]}